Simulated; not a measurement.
{"formula": "Tl2PbNb2O7", "space_group": "C2/m", "property": "electric field gradients and quadrupole couplings", "method": {"name": "r²SCAN+rVV10", "program": "dft", "known_error": "In our tests on 74 crystals, 83 quadrupole couplings of various elements lay typically 10% from the measured ones, and within 25% four times in five, though small ones can be far off."}, "notes": ["The gradients are for atoms at rest. Vzz is the tensor's principal value of largest size. A coupling is the size of eQVzz/h, for the isotope's tabulated quadrupole moment Q (Stone, IAEA, INDC(NDS)-0833, 2021). A site's number counts its element's sites in the structure's order.", "Spin–orbit coupling is left out, which can move the gradients at and beside Tl and Pb. In our tests it moved some heavy elements' by next to nothing, and Bi's in Bi₂Se₃ by over half.", "We haven't compared a gradient at Tl and Pb with measurement, so the known error doesn't cover it.", "The remaining notes are on the crystal's structure and ground state.", "The gap in r²SCAN+rVV10 is typically 20 to 30% too narrow, by our tests."], "structure": {"cell": {"a": 5.668, "b": 5.637, "c": 11.447, "beta": 100.58}, "sites": [["Tl", "4i", 0.1874, 0, 0.3939], ["Pb", "2a", 0, 0, 0], ["Nb", "4i", 0.4133, 0, 0.8125], ["O", "2b", 0, 0.5, 0], ["O", "4i", 0.3802, 0, 0.6484], ["O", "8j", 0.1898, 0.2528, 0.8279]], "relaxed_in": "r²SCAN+rVV10", "starting_structure": "a calculated one from the Alexandria database"}, "values": {"sites": {"Tl": {"Vzz_1e21_V_per_m2": -10.3, "asymmetry": 0.5}, "Pb": {"Vzz_1e21_V_per_m2": 4.4, "asymmetry": 0.12}, "Nb": {"Vzz_1e21_V_per_m2": -7.28, "asymmetry": 0.2, "Vzz_axis": "along c (towards a neighbouring O)", "isotope": "93Nb", "quadrupole_coupling_size_MHz": 56.4, "highest_NQR_line_MHz": 9.36}, "O1": {"Vzz_1e21_V_per_m2": 0.83, "asymmetry": 0.7, "isotope": "17O", "quadrupole_coupling_size_MHz": 0.514, "highest_NQR_line_MHz": 0.143}, "O2": {"Vzz_1e21_V_per_m2": -3.13, "asymmetry": 0.1, "isotope": "17O", "quadrupole_coupling_size_MHz": 1.94, "highest_NQR_line_MHz": 0.581}, "O3": {"Vzz_1e21_V_per_m2": -1.77, "asymmetry": 0.44, "isotope": "17O", "quadrupole_coupling_size_MHz": 1.09, "highest_NQR_line_MHz": 0.317}}}, "ground_state": {"method": "r²SCAN+rVV10", "program": "dft", "energy_above_hull_meV_per_atom": 1, "magnetic_order": "none"}, "notes_on_the_results": {"notes": ["By Löwdin's projections, Nb's d orbitals hold 3.06 electrons, and dxy + dx²−y² − (dxz + dyz)/2 − dz² is −0.12, with z along the axis of Vzz. These counts move charge from anions to cations, so they compare only between sites with like neighbours, and to about 0.03 electron. A positive imbalance makes Vzz more positive, but uneven p orbitals, which aren't counted, often outweigh it."]}, "run_times": {"this_property": ["r²SCAN+rVV10 single point with electric field gradients (12 atoms, 256 k-points): 11 s on 16 vCPUs (Intel Xeon).", "r²SCAN+rVV10 single point (12 atoms, 256 k-points): 13 s on 16 vCPUs (Intel Xeon).", "Together these used 6.4 vCPU-minutes."]}}